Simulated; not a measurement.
{"formula": "Li2S5O16", "space_group": "C2/c", "property": "band gap", "method": {"name": "HSE06, without phonons or spin–orbit coupling, but for the values that name the coupling", "program": "dft"}, "notes": ["Coordinates of k are in the reciprocal axes of the conventional cell."], "structure": {"cell": {"a": 18.689, "b": 6.672, "c": 10.008, "beta": 106.39}, "sites": [["Li", "4a", 0, 0, 0], ["Li", "4c", 0.25, 0.25, 0], ["S", "4e", 0, 0.6349, 0.25], ["S", "8f", 0.122, 0.3763, 0.3917], ["S", "8f", 0.1595, 0.0538, 0.2228], ["O", "8f", 0.0171, 0.2647, 0.8798], ["O", "8f", 0.0665, 0.4868, 0.2479], ["O", "8f", 0.0769, 0.2344, 0.4359], ["O", "8f", 0.0814, 0.0733, 0.1545], ["O", "8f", 0.1592, 0.4694, 0.9828], ["O", "8f", 0.1768, 0.284, 0.3226], ["O", "8f", 0.1796, 0.0942, 0.8303], ["O", "8f", 0.2099, 0.0872, 0.1412]], "relaxed_in": "r²SCAN", "starting_structure": "a calculated one from the Materials Cloud three-dimensional crystals database, as copied in the data set Massive Atomic Diversity"}, "values": {"band_gap_eV": 6.92, "gap_type": "indirect, but nearly direct", "valence_top_at": "zone-boundary point k = (0.5, 0.5, 0)", "conduction_bottom_at": "Γ", "least_direct_gap_eV": 6.93, "least_direct_gap_at": "Γ", "band_gap_with_spin_orbit_eV": 6.92}, "ground_state": {"method": "r²SCAN", "program": "dft", "energy_above_hull_meV_per_atom": 0, "band_gap_eV": 5.57, "magnetic_order": "none"}, "notes_on_the_results": {"notes": ["Spin–orbit coupling doesn't change the gap in r²SCAN on this structure, and so is taken not to change HSE06's."], "on_the_method": {"known_error": "In our tests on 19 crystals other than halides to which it gave over 6 eV, HSE06 missed the measured gap, mostly an edge of absorption, by 0.65 eV on average, and was usually too narrow."}}, "run_times": {"this_property": ["HSE06 single point with band energies (46 atoms, 9 k-points, bands at 5 k-points): 24 s on 16 vCPUs (AMD EPYC).", "r²SCAN+SOC single point with band energies (46 atoms, 16 k-points, with a search for the band edges over many further k-points): 31 s on 16 vCPUs (AMD EPYC).", "Together these used 15 vCPU-minutes.", "Of these, the runs added for a study of the band edges with spin–orbit coupling (methods run: r²SCAN+SOC) used 8.3 vCPU-minutes.", "A calculation may also rest on runs that weren't added for it."]}}